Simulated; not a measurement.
{"formula": "PdAu5In2", "space_group": "Pbam", "property": "relaxed structure and formation energy", "method": {"name": "r²SCAN", "program": "dft", "known_error": "On alloys and other crystals with few anions or none in our tests, it missed measured formation enthalpies by 0.05 eV per atom and volumes by 1.5% on average. Its competing phases and elements may have used any of our builds. Put on one zero, their energies agreed within 0.13 meV per atom in nine of ten, but about one magnetic run in fifty ended in another state."}, "notes": ["A learned potential took the relaxation's first steps, and DFT finished it. No distortion of lower symmetry was looked for, except any that an order of spins or orbitals brings, so the crystal may be unstable against one.", "The values with spin–orbit coupling rest on a further run, with no atom moved. All the others leave it out.", "The hull is built from a list of measured and predicted phases of these elements, in the same method. Most of those were relaxed by a learned potential and then loosely by DFT, which in a few left the potential's cell as it was.", "In our tests the cohesive energies of 22 transition metals missed by 0.4 eV per atom on average, and a compound carries its elements' errors in proportion.", "The states at the Fermi level are averaged over about 0.1 eV.", "A label such as Au1 counts that element's sites, in the structure's order.", "The formation energy is relative to fcc Pd (ferromagnetic in r²SCAN, unlike the real metal; the moments lower that metal by about 10 meV per Pd atom), fcc Au and tetragonal In.", "Our list of phases has no other structure of this formula, so none was compared."], "values": {"formation_energy_eV_per_atom": -0.212, "energy_above_hull_meV_per_atom": 15, "cohesive_energy_eV_per_atom": 3.46, "band_gap_eV": 0.0, "states_at_fermi_level_per_eV_per_atom": 0.34, "unenhanced_sommerfeld_coefficient_mJ_per_K2_per_mol_of_atoms": 0.81, "density_g_per_cm3": 15.28, "volume_Å3_per_atom": 17.94, "magnetic_order": "none", "formation_energy_with_spin_orbit_eV_per_atom": -0.213, "band_gap_with_spin_orbit_eV": 0.0, "states_at_fermi_level_with_spin_orbit_per_eV_per_atom": 0.34, "dimensions_of_bonding": 3, "is_polar": false, "nearest_neighbours_Å": {"Pd–In": 2.86, "Au–In": 2.88, "Au–Au": 2.91}, "neighbours": {"Pd": "4 In at 2.86 Å and 8 Au (6 at 2.95 and 2 at 2.97 Å) [cuboctahedron]", "Au1": "6 Au at 2.94 Å, 4 In at 2.94 Å and 2 Pd at 2.95 Å [cuboctahedron]", "Au2": "7 Au at 2.91 to 2.95 Å, 4 In (2 at 2.96 and 2 at 2.98 Å) and 1 Pd at 2.97 Å [cuboctahedron]", "Au3": "4 In at 2.88 to 3.02 Å, 6 Au (2 at 2.91, 2 at 2.93 and 2 at 2.94 Å) and 2 Pd at 2.95 Å [cuboctahedron]", "In": "2 Pd at 2.86 Å and 10 Au at 2.88 to 3.02 Å [cuboctahedron]"}, "shortest_distances_of_other_pairs_Å": {"In–In": 3.95}, "lowest_mixture_of_other_formulas": [{"formula": "PdAu3In", "space_group": "Cmcm", "share_of_atoms": 0.625, "formation_energy_eV_per_atom": -0.251, "structure_is_from": "Alexandria"}, {"formula": "Au10In3", "space_group": "P6_3/m", "share_of_atoms": 0.232, "formation_energy_eV_per_atom": -0.131, "structure_is_from": "the Materials Project"}, {"formula": "AuIn", "space_group": "Cmcm", "share_of_atoms": 0.143, "formation_energy_eV_per_atom": -0.28, "structure_is_from": "our own calculations"}], "energy_above_that_mixture_meV_per_atom": 15}, "structure": {"cell": {"a": 5.894, "b": 11.816, "c": 4.122}, "sites": [["Pd", "2a", 0, 0, 0], ["Au", "2c", 0, 0.5, 0], ["Au", "4g", 0.0067, 0.2511, 0], ["Au", "4h", 0.2476, 0.627, 0.5], ["In", "4h", 0.236, 0.8811, 0.5]], "relaxed_in": "r²SCAN", "before_relaxation": {"source": "a calculated one from the Alexandria database", "space_group": "Pbam", "cell": {"a": 5.907, "b": 11.861, "c": 4.216}, "sites": [["Pd", "2a", 0, 0, 0], ["Au", "2c", 0, 0.5, 0], ["Au", "4g", 0.0046, 0.2513, 0], ["Au", "4h", 0.2489, 0.6278, 0.5], ["In", "4h", 0.2381, 0.8817, 0.5]]}}, "notes_on_the_results": {"notes": ["The relaxed crystal is itself among the listed phases, one from Alexandria.", "No lower state came from starting with parallel or opposed spins."]}, "run_times": {"relaxation_and_ground_state": ["The learned potential PET-MAD, first guess at the structure, which DFT may not use (16 atoms): 11 s on 4 vCPUs (AMD EPYC).", "r²SCAN single point, 4 runs (16 atoms): from 26 s (144 k-points, light settings) to 35 s (120 k-points, light settings) on 4 vCPUs (Intel Xeon), summing to 2.1 min.", "r²SCAN single point, 9 runs: from 7 s (16 atoms, 126 k-points, spin-polarised, light settings) to 72 s (32 atoms, 63 k-points, spin-polarised, light settings) on 16 vCPUs, summing to 3.4 min.", "r²SCAN relaxation, 2 runs (16 atoms): 39 s (140 k-points, 8 steps) and 48 s (288 k-points, 7 steps) on 16 vCPUs (Intel Xeon).", "r²SCAN single point with band energies (16 atoms, 180 k-points, bands at 156 k-points): 28 s on 16 vCPUs (Intel Xeon).", "r²SCAN single point with density of states (16 atoms, 64 k-points, 512-point k-mesh for the density of states): 11 s on 16 vCPUs (AMD EPYC).", "r²SCAN+SOC single point with density of states (16 atoms, 64 k-points, 512-point k-mesh for the density of states): 69 s on 16 vCPUs (Intel Xeon).", "Together these used 1.9 vCPU-hours."]}}